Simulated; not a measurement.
{"material": "amorphous Al₀.₉Ta₀.₁O₁.₆ on 4H-SiC", "family": "amorphous insulators on GaN and silicon carbide", "design": {"channel": "4H-SiC", "host": "Al", "guest": "Ta", "share": 0.1, "nitrogen": 0}, "what": "one periodic stack of amorphous Al₀.₉Ta₀.₁O₁.₆ and 4H-SiC(0001), with two interfaces", "formula": "Al38Ta4C120H24O79Si120", "method": "Quenched from the melt with the learned potential PET-MAD, and partly relaxed in r²SCAN with the channel's inner planes held. The barriers use this stack's line-up, HSE06 edges for the channel, and dielectric-dependent PBE0 edges for the vibrating glass. The channel is two mirrored halves, whose backs are capped with hydrogen and face each other across a gap.", "check_against_measurements": {"summary": "Barriers for holes were compared with 18 photoemission values from three groups, mostly of simple oxides on GaN. A change of insulator within one group's values was 0.63 eV off, against 1.03 eV for predicting no change, but among the metal oxides alone it was hardly better than predicting no change. Barriers for electrons failed the same check (1.6 eV off, no better than no change), and oxynitrides, the interface's own dipole and the other properties are unchecked.", "properties": {"barrier for holes": {"bar": "missed, with an error in a change of 0.63 eV, where 0.5 was allowed and predicting no change gives 1.03", "least_change_taken_as_resolved": "0.65 eV"}}, "failed": {"barrier for electrons": "an error in a change of 1.63 eV, against a bar of 0.50 and 1.60 for predicting no change"}}, "known_limit": "Against 12 measured cases on GaN and SiC, ten of this method's conduction edges were within about 0.8 eV, as often high as low. MgO's was about 3 eV too low, and that of an oxide of Al and Ti 1.5 eV too high. So a change in the barrier for electrons between insulators was no better than predicting none.", "caveats": ["By our own rule, a cell is partly crystallised if its cations' strongest Bragg peak is over half a perfect crystal's. Glassy ones have 0.15 to 0.4 of it, and some lie between.", "The hybrid's gaps of these glasses can miss those of real films by about 2 eV either way. Silica's is 9.9 eV against a measured 8.9 (Afanas'ev and Stesmans, 2000), and MgO's barriers on GaN are 2.3 eV for holes and 0.1 for electrons, against a measured 1.2 and 2.8 (Supardan and colleagues, 2019)."], "against_photoemission": "This very pair wasn't compared. In the check's Al₂O₃ on 4H-SiC, the insulator's conduction edge over the channel's valence edge is 0.82 eV below one group's measured value, and the barrier for holes is 0.71 eV above one group's measured value. This design may miss by another amount.", "quench_ps": 13.8, "partly_crystallised": false, "strongest_bragg_peak_of_the_cations": 0.227, "barriers_ev": {"electrons": 1.234, "holes": 2.782}, "r2scan_gap_at_one_k_point_ev": 2.421, "largest_force_left_ev_angstrom": 1.002, "structure_from_learned_potential": {"lattice_angstrom": [[9.228, 5.328, 0.0], [-9.228, 5.328, 0.0], [0.0, 0.0, 44.588]], "sites_fractional": [["Si", 0.0, 0.5005, 0.6143], ["Si", 0.1628, 0.8322, 0.6138], ["Si", 0.0085, 0.0064, 0.6148], ["Si", 0.1646, 0.3369, 0.6135], ["Si", 0.3346, 0.6785, 0.6162], ["Si", 0.3354, 0.1747, 0.6153], ["Si", 0.4986, 0.5087, 0.6157], ["Si", 0.6653, 0.8406, 0.6166], ["Si", 0.5005, 0.0055, 0.6162], ["Si", 0.6682, 0.338, 0.615], ["Si", 0.8348, 0.6707, 0.6151], ["Si", 0.8355, 0.1693, 0.6161], ["C", 0.1662, 0.6684, 0.6003], ["C", 0.3325, 0.0045, 0.6021], ["C", 0.1707, 0.1721, 0.6], ["C", 0.3323, 0.5077, 0.6014], ["C", 0.5009, 0.84, 0.6006], ["C", 0.5014, 0.3394, 0.6014], ["C", 0.6682, 0.673, 0.6019], ["C", 0.8371, 0.003, 0.602], ["C", 0.6679, 0.1708, 0.6017], ["C", 0.8334, 0.5036, 0.601], ["C", 0.9991, 0.8361, 0.6003], ["C", 0.9979, 0.3346, 0.5999], ["Si", 0.1669, 0.6666, 0.5582], ["Si", 0.3334, 0.001, 0.5588], ["Si", 0.1675, 0.1673, 0.5579], ["Si", 0.3332, 0.502, 0.5587], ["Si", 0.5001, 0.8344, 0.5586], ["Si", 0.5, 0.3343, 0.5585], ["Si", 0.6669, 0.6681, 0.5589], ["Si", 0.8338, 0.0003, 0.559], ["Si", 0.6669, 0.1671, 0.5588], ["Si", 0.8331, 0.5004, 0.5583], ["Si", 0.9993, 0.8336, 0.5581], ["Si", 0.9993, 0.3332, 0.5581], ["C", 0.1667, 0.5, 0.5441], ["C", 0.3333, 0.8333, 0.5441], ["C", 0.1667, 1.0, 0.5441], ["C", 0.3333, 0.3333, 0.5441], ["C", 0.5, 0.6667, 0.5441], ["C", 0.5, 0.1667, 0.5441], ["C", 0.6667, 0.5, 0.5441], ["C", 0.8333, 0.8333, 0.5441], ["C", 0.6667, 1.0, 0.5441], ["C", 0.8333, 0.3333, 0.5441], ["C", 0.0, 0.6667, 0.5441], ["C", 0.0, 0.1667, 0.5441], ["Si", 0.1667, 0.5, 0.5017], ["Si", 0.3333, 0.8333, 0.5017], ["Si", 0.1667, 1.0, 0.5017], ["Si", 0.3333, 0.3333, 0.5017], ["Si", 0.5, 0.6667, 0.5017], ["Si", 0.5, 0.1667, 0.5017], ["Si", 0.6667, 0.5, 0.5017], ["Si", 0.8333, 0.8333, 0.5017], ["Si", 0.6667, 1.0, 0.5017], ["Si", 0.8333, 0.3333, 0.5017], ["Si", 0.0, 0.6667, 0.5017], ["Si", 0.0, 0.1667, 0.5017], ["C", 0.1667, 0.6667, 0.4875], ["C", 0.3333, 0.0, 0.4875], ["C", 0.1667, 0.1667, 0.4875], ["C", 0.3333, 0.5, 0.4875], ["C", 0.5, 0.8333, 0.4875], ["C", 0.5, 0.3333, 0.4875], ["C", 0.6667, 0.6667, 0.4875], ["C", 0.8333, 0.0, 0.4875], ["C", 0.6667, 0.1667, 0.4875], ["C", 0.8333, 0.5, 0.4875], ["C", 0.0, 0.8333, 0.4875], ["C", 0.0, 0.3333, 0.4875], ["Si", 0.1667, 0.6667, 0.4452], ["Si", 0.3333, 0.0, 0.4452], ["Si", 0.1667, 0.1667, 0.4452], ["Si", 0.3333, 0.5, 0.4452], ["Si", 0.5, 0.8333, 0.4452], ["Si", 0.5, 0.3333, 0.4452], ["Si", 0.6667, 0.6667, 0.4452], ["Si", 0.8333, 0.0, 0.4452], ["Si", 0.6667, 0.1667, 0.4452], ["Si", 0.8333, 0.5, 0.4452], ["Si", 0.0, 0.8333, 0.4452], ["Si", 0.0, 0.3333, 0.4452], ["C", 1.0, 0.5, 0.4312], ["C", 0.1667, 0.8333, 0.4312], ["C", 0.0, 0.0, 0.4312], ["C", 0.1667, 0.3333, 0.4312], ["C", 0.3333, 0.6667, 0.4312], ["C", 0.3333, 0.1667, 0.4312], ["C", 0.5, 0.5, 0.4312], ["C", 0.6667, 0.8333, 0.4312], ["C", 0.5, 1.0, 0.4312], ["C", 0.6667, 0.3333, 0.4312], ["C", 0.8333, 0.6667, 0.4312], ["C", 0.8333, 0.1667, 0.4312], ["Si", 1.0, 0.5, 0.3887], ["Si", 0.1667, 0.8333, 0.3887], ["Si", 0.0, 0.0, 0.3887], ["Si", 0.1667, 0.3333, 0.3887], ["Si", 0.3333, 0.6667, 0.3887], ["Si", 0.3333, 0.1667, 0.3887], ["Si", 0.5, 0.5, 0.3887], ["Si", 0.6667, 0.8333, 0.3887], ["Si", 0.5, 1.0, 0.3887], ["Si", 0.6667, 0.3333, 0.3887], ["Si", 0.8333, 0.6667, 0.3887], ["Si", 0.8333, 0.1667, 0.3887], ["C", 0.1667, 0.6667, 0.3746], ["C", 0.3333, 0.0, 0.3746], ["C", 0.1667, 0.1667, 0.3746], ["C", 0.3333, 0.5, 0.3746], ["C", 0.5, 0.8333, 0.3746], ["C", 0.5, 0.3333, 0.3746], ["C", 0.6667, 0.6667, 0.3746], ["C", 0.8333, 0.0, 0.3746], ["C", 0.6667, 0.1667, 0.3746], ["C", 0.8333, 0.5, 0.3746], ["C", 0.0, 0.8333, 0.3746], ["C", 0.0, 0.3333, 0.3746], ["H", 0.1667, 0.6667, 0.3506], ["H", 0.3333, 0.0, 0.3506], ["H", 0.1667, 0.1667, 0.3506], ["H", 0.3333, 0.5, 0.3506], ["H", 0.5, 0.8333, 0.3506], ["H", 0.5, 0.3333, 0.3506], ["H", 0.6667, 0.6667, 0.3506], ["H", 0.8333, 0.0, 0.3506], ["H", 0.6667, 0.1667, 0.3506], ["H", 0.8333, 0.5, 0.3506], ["H", 0.0, 0.8333, 0.3506], ["H", 0.0, 0.3333, 0.3506], ["Si", 0.006, 0.5046, 0.9998], ["Si", 0.1646, 0.8348, 0.0012], ["Si", 0.9942, 0.9982, 1.0], ["Si", 0.1702, 0.3348, 0.9994], ["Si", 0.3338, 0.6741, 0.0007], ["Si", 0.3244, 0.1612, 0.9983], ["Si", 0.4991, 0.5035, 0.0006], ["Si", 0.6612, 0.8354, 0.0006], ["Si", 0.4971, 0.0052, 0.0018], ["Si", 0.667, 0.337, 0.9995], ["Si", 0.8294, 0.6709, 0.9996], ["Si", 0.8319, 0.1705, 0.0005], ["C", 0.1664, 0.6686, 0.0142], ["C", 0.3297, 0.002, 0.015], ["C", 0.1631, 0.1661, 0.0138], ["C", 0.3341, 0.5052, 0.0136], ["C", 0.4972, 0.8368, 0.0155], ["C", 0.4967, 0.3326, 0.012], ["C", 0.6643, 0.6684, 0.0144], ["C", 0.8302, 0.0018, 0.0136], ["C", 0.666, 0.1724, 0.0145], ["C", 0.8352, 0.5035, 0.0125], ["C", 0.9958, 0.8326, 0.0146], ["C", 0.0031, 0.3369, 0.0136], ["Si", 0.1666, 0.6668, 0.0568], ["Si", 0.3325, 0.0007, 0.0568], ["Si", 0.1659, 0.1663, 0.0562], ["Si", 0.3337, 0.5012, 0.0564], ["Si", 0.4993, 0.8336, 0.0571], ["Si", 0.4992, 0.3324, 0.0559], ["Si", 0.6664, 0.6671, 0.0566], ["Si", 0.833, 0.0004, 0.0563], ["Si", 0.6666, 0.1681, 0.0567], ["Si", 0.8339, 0.5006, 0.0561], ["Si", 0.999, 0.8331, 0.0566], ["Si", 0.0008, 0.3339, 0.0562], ["C", 0.1667, 0.5, 0.0705], ["C", 0.3333, 0.8333, 0.0705], ["C", 0.1667, 1.0, 0.0705], ["C", 0.3333, 0.3333, 0.0705], ["C", 0.5, 0.6667, 0.0705], ["C", 0.5, 0.1667, 0.0705], ["C", 0.6667, 0.5, 0.0705], ["C", 0.8333, 0.8333, 0.0705], ["C", 0.6667, 1.0, 0.0705], ["C", 0.8333, 0.3333, 0.0705], ["C", 0.0, 0.6667, 0.0705], ["C", 0.0, 0.1667, 0.0705], ["Si", 0.1667, 0.5, 0.1129], ["Si", 0.3333, 0.8333, 0.1129], ["Si", 0.1667, 1.0, 0.1129], ["Si", 0.3333, 0.3333, 0.1129], ["Si", 0.5, 0.6667, 0.1129], ["Si", 0.5, 0.1667, 0.1129], ["Si", 0.6667, 0.5, 0.1129], ["Si", 0.8333, 0.8333, 0.1129], ["Si", 0.6667, 1.0, 0.1129], ["Si", 0.8333, 0.3333, 0.1129], ["Si", 0.0, 0.6667, 0.1129], ["Si", 0.0, 0.1667, 0.1129], ["C", 0.1667, 0.6667, 0.1271], ["C", 0.3333, 0.0, 0.1271], ["C", 0.1667, 0.1667, 0.1271], ["C", 0.3333, 0.5, 0.1271], ["C", 0.5, 0.8333, 0.1271], ["C", 0.5, 0.3333, 0.1271], ["C", 0.6667, 0.6667, 0.1271], ["C", 0.8333, 0.0, 0.1271], ["C", 0.6667, 0.1667, 0.1271], ["C", 0.8333, 0.5, 0.1271], ["C", 0.0, 0.8333, 0.1271], ["C", 0.0, 0.3333, 0.1271], ["Si", 0.1667, 0.6667, 0.1694], ["Si", 0.3333, 0.0, 0.1694], ["Si", 0.1667, 0.1667, 0.1694], ["Si", 0.3333, 0.5, 0.1694], ["Si", 0.5, 0.8333, 0.1694], ["Si", 0.5, 0.3333, 0.1694], ["Si", 0.6667, 0.6667, 0.1694], ["Si", 0.8333, 0.0, 0.1694], ["Si", 0.6667, 0.1667, 0.1694], ["Si", 0.8333, 0.5, 0.1694], ["Si", 0.0, 0.8333, 0.1694], ["Si", 0.0, 0.3333, 0.1694], ["C", 1.0, 0.5, 0.1834], ["C", 0.1667, 0.8333, 0.1834], ["C", 0.0, 0.0, 0.1834], ["C", 0.1667, 0.3333, 0.1834], ["C", 0.3333, 0.6667, 0.1834], ["C", 0.3333, 0.1667, 0.1834], ["C", 0.5, 0.5, 0.1834], ["C", 0.6667, 0.8333, 0.1834], ["C", 0.5, 1.0, 0.1834], ["C", 0.6667, 0.3333, 0.1834], ["C", 0.8333, 0.6667, 0.1834], ["C", 0.8333, 0.1667, 0.1834], ["Si", 1.0, 0.5, 0.2259], ["Si", 0.1667, 0.8333, 0.2259], ["Si", 0.0, 0.0, 0.2259], ["Si", 0.1667, 0.3333, 0.2259], ["Si", 0.3333, 0.6667, 0.2259], ["Si", 0.3333, 0.1667, 0.2259], ["Si", 0.5, 0.5, 0.2259], ["Si", 0.6667, 0.8333, 0.2259], ["Si", 0.5, 1.0, 0.2259], ["Si", 0.6667, 0.3333, 0.2259], ["Si", 0.8333, 0.6667, 0.2259], ["Si", 0.8333, 0.1667, 0.2259], ["C", 0.1667, 0.6667, 0.24], ["C", 0.3333, 0.0, 0.24], ["C", 0.1667, 0.1667, 0.24], ["C", 0.3333, 0.5, 0.24], ["C", 0.5, 0.8333, 0.24], ["C", 0.5, 0.3333, 0.24], ["C", 0.6667, 0.6667, 0.24], ["C", 0.8333, 0.0, 0.24], ["C", 0.6667, 0.1667, 0.24], ["C", 0.8333, 0.5, 0.24], ["C", 0.0, 0.8333, 0.24], ["C", 0.0, 0.3333, 0.24], ["H", 0.1667, 0.6667, 0.264], ["H", 0.3333, 0.0, 0.264], ["H", 0.1667, 0.1667, 0.264], ["H", 0.3333, 0.5, 0.264], ["H", 0.5, 0.8333, 0.264], ["H", 0.5, 0.3333, 0.264], ["H", 0.6667, 0.6667, 0.264], ["H", 0.8333, 0.0, 0.264], ["H", 0.6667, 0.1667, 0.264], ["H", 0.8333, 0.5, 0.264], ["H", 0.0, 0.8333, 0.264], ["H", 0.0, 0.3333, 0.264], ["Al", 0.1676, 0.1044, 0.7808], ["Al", 0.3022, 0.9054, 0.7788], ["O", 0.9568, 0.7032, 0.8616], ["O", 0.2311, 0.0065, 0.7585], ["O", 0.4955, 0.5207, 0.6513], ["O", 0.9924, 0.9769, 0.9636], ["O", 0.5004, 0.4979, 0.9628], ["O", 0.4984, 0.0104, 0.653], ["O", 0.1973, 0.3463, 0.9635], ["O", 0.0132, 0.3833, 0.7502], ["O", 0.2981, 0.1377, 0.9617], ["Al", 0.6388, 0.4842, 0.9397], ["O", 0.3314, 0.4098, 0.8557], ["Al", 0.2931, 0.667, 0.728], ["O", 0.8717, 0.9325, 0.6941], ["O", 0.6375, 0.8299, 0.9648], ["Al", 0.3145, 0.0908, 0.8374], ["O", 0.8389, 0.1671, 0.6524], ["O", 0.341, 0.7168, 0.6527], ["O", 0.757, 0.0531, 0.8727], ["O", 0.554, 0.6862, 0.7065], ["O", 0.6245, 0.3199, 0.806], ["Al", 0.7752, 0.4869, 0.7967], ["O", 0.1323, 0.8627, 0.7007], ["O", 0.7816, 0.5718, 0.9123], ["Al", 0.9886, 0.8523, 0.6754], ["O", 0.3813, 0.8266, 0.7041], ["Al", 0.5069, 0.8634, 0.9491], ["Al", 0.8523, 0.4012, 0.7418], ["O", 0.6431, 0.1092, 0.8245], ["Ta", 0.1476, 0.3213, 0.735], ["Al", 0.5041, 0.2449, 0.677], ["Al", 0.6297, 0.2512, 0.8418], ["O", 0.7425, 0.4876, 0.7586], ["O", 0.847, 0.6729, 0.6529], ["Al", 0.0224, 0.4039, 0.8253], ["O", 0.6638, 0.0164, 0.7026], ["O", 0.39, 0.045, 0.8078], ["Al", 0.5721, 0.0753, 0.728], ["Al", 0.3375, 0.4191, 0.9372], ["O", 0.193, 0.4716, 0.8075], ["O", 0.4955, 0.0025, 0.9658], ["O", 0.7044, 0.838, 0.8419], ["O", 0.0915, 0.4511, 0.8632], ["O", 0.2502, 0.1943, 0.8181], ["O", 0.2913, 0.3886, 0.6983], ["Al", 0.8583, 0.6624, 0.7437], ["O", 0.0135, 0.9456, 0.8011], ["O", 0.8453, 0.4214, 0.7018], ["O", 0.6645, 0.344, 0.6528], ["O", 0.1699, 0.7083, 0.9055], ["Al", 0.6639, 0.6647, 0.8286], ["O", 0.2812, 0.3036, 0.7694], ["Al", 0.7643, 0.0392, 0.8278], ["O", 0.1407, 0.8137, 0.6501], ["Al", 0.0018, 0.4216, 0.6848], ["Al", 0.76, 0.5093, 0.6807], ["O", 0.4461, 0.1192, 0.708], ["O", 0.0566, 0.2064, 0.8979], ["O", 0.8749, 0.3312, 0.9102], ["Al", 0.2779, 0.5279, 0.8753], ["O", 0.2881, 0.5139, 0.7438], ["O", 0.8157, 0.6596, 0.8122], ["O", 0.9314, 0.2188, 0.8341], ["Al", 0.8873, 0.9591, 0.7747], ["O", 0.1369, 0.773, 0.8028], ["O", 0.995, 0.2556, 0.7003], ["O", 0.4647, 0.2268, 0.8597], ["O", 0.0162, 0.5042, 0.9609], ["O", 0.1605, 0.8347, 0.9649], ["O", 0.149, 0.5878, 0.6999], ["O", 0.5088, 0.5546, 0.8069], ["O", 0.6895, 0.362, 0.9605], ["O", 0.8217, 0.6707, 0.7055], ["O", 0.2682, 0.7325, 0.7628], ["O", 0.6508, 0.8544, 0.6527], ["Al", 0.1091, 0.8081, 0.8854], ["O", 0.995, 0.4934, 0.6504], ["Al", 0.2494, 0.0294, 0.7187], ["Ta", 0.3214, 0.402, 0.8073], ["O", 0.8296, 0.1914, 0.9648], ["Al", 0.8413, 0.0815, 0.6856], ["Al", 0.7996, 0.5449, 0.8732], ["O", 0.6373, 0.5418, 0.8598], ["Al", 0.4714, 0.3919, 0.8728], ["O", 0.5271, 0.8936, 0.9114], ["Al", 0.7381, 0.7819, 0.7131], ["Al", 0.2181, 0.7567, 0.679], ["Al", 0.0153, 0.8051, 0.8243], ["Al", 0.4737, 0.5128, 0.69], ["O", 0.0442, 0.0132, 0.6515], ["O", 0.7806, 0.3821, 0.8601], ["O", 0.7619, 0.9871, 0.7914], ["Al", 0.1447, 0.9761, 0.948], ["O", 0.802, 0.6638, 0.9625], ["O", 0.1514, 0.319, 0.6493], ["O", 0.1755, 0.1378, 0.7093], ["O", 0.9452, 0.4846, 0.8031], ["O", 0.1795, 0.9374, 0.8554], ["O", 0.4816, 0.9943, 0.7618], ["Ta", 0.6274, 0.8451, 0.8838], ["Al", 0.5201, 0.8752, 0.6745], ["Al", 0.0948, 0.6207, 0.7787], ["O", 0.0446, 0.8766, 0.9153], ["O", 0.032, 0.1239, 0.7598], ["Al", 0.2008, 0.2248, 0.674], ["O", 0.9939, 0.6213, 0.7486], ["O", 0.449, 0.6858, 0.8708], ["Al", 0.5829, 0.1415, 0.7874], ["O", 0.7363, 0.7973, 0.9082], ["O", 0.3436, 0.1963, 0.6542], ["O", 0.5739, 0.4185, 0.6958], ["O", 0.4702, 0.4045, 0.9129], ["O", 0.7003, 0.2237, 0.7524], ["Al", 0.8465, 0.342, 0.947], ["Ta", 0.9351, 0.2477, 0.8806], ["Al", 0.8604, 0.7632, 0.9274], ["O", 0.2657, 0.513, 0.9159], ["O", 0.3343, 0.6948, 0.9625], ["O", 0.8139, 0.8021, 0.7512], ["Al", 0.1838, 0.6112, 0.9348]]}, "structure_after_r2scan": {"lattice_angstrom": [[9.228, 5.328, 0.0], [-9.228, 5.328, 0.0], [0.0, 0.0, 44.588]], "sites_fractional": [["Si", 0.0015, 0.5023, 0.6143], ["Si", 0.1653, 0.8324, 0.6152], ["Si", 0.0053, 0.0032, 0.6137], ["Si", 0.1643, 0.3347, 0.6146], ["Si", 0.3346, 0.6729, 0.6141], ["Si", 0.3335, 0.1697, 0.6144], ["Si", 0.499, 0.501, 0.6173], ["Si", 0.6649, 0.839, 0.6162], ["Si", 0.499, 0.0043, 0.615], ["Si", 0.6682, 0.3344, 0.6147], ["Si", 0.8386, 0.6765, 0.6165], ["Si", 0.8358, 0.1679, 0.616], ["C", 0.1667, 0.6683, 0.6001], ["C", 0.3321, 0.0015, 0.6012], ["C", 0.169, 0.1709, 0.6002], ["C", 0.3333, 0.5028, 0.6019], ["C", 0.5009, 0.8383, 0.6005], ["C", 0.5015, 0.3356, 0.6012], ["C", 0.6664, 0.6702, 0.603], ["C", 0.8352, 0.0014, 0.6017], ["C", 0.6685, 0.1677, 0.6013], ["C", 0.8338, 0.5043, 0.602], ["C", 0.0033, 0.8372, 0.5999], ["C", 0.9984, 0.3343, 0.6005], ["Si", 0.1665, 0.667, 0.5581], ["Si", 0.3328, 0.0, 0.5584], ["Si", 0.1674, 0.1674, 0.558], ["Si", 0.3334, 0.5006, 0.5589], ["Si", 0.5004, 0.8344, 0.5583], ["Si", 0.5002, 0.3339, 0.5586], ["Si", 0.6665, 0.6674, 0.5594], ["Si", 0.8335, 0.0, 0.5587], ["Si", 0.6672, 0.1666, 0.5585], ["Si", 0.8332, 0.5009, 0.5589], ["Si", 0.0006, 0.8339, 0.5581], ["Si", 0.9994, 0.3333, 0.5583], ["C", 0.1667, 0.5, 0.5441], ["C", 0.3333, 0.8333, 0.5441], ["C", 0.1667, 1.0, 0.5441], ["C", 0.3333, 0.3333, 0.5441], ["C", 0.5, 0.6667, 0.5441], ["C", 0.5, 0.1667, 0.5441], ["C", 0.6667, 0.5, 0.5441], ["C", 0.8333, 0.8333, 0.5441], ["C", 0.6667, 1.0, 0.5441], ["C", 0.8333, 0.3333, 0.5441], ["C", 0.0, 0.6667, 0.5441], ["C", 0.0, 0.1667, 0.5441], ["Si", 0.1667, 0.5, 0.5017], ["Si", 0.3333, 0.8333, 0.5017], ["Si", 0.1667, 1.0, 0.5017], ["Si", 0.3333, 0.3333, 0.5017], ["Si", 0.5, 0.6667, 0.5017], ["Si", 0.5, 0.1667, 0.5017], ["Si", 0.6667, 0.5, 0.5017], ["Si", 0.8333, 0.8333, 0.5017], ["Si", 0.6667, 1.0, 0.5017], ["Si", 0.8333, 0.3333, 0.5017], ["Si", 0.0, 0.6667, 0.5017], ["Si", 0.0, 0.1667, 0.5017], ["C", 0.1667, 0.6667, 0.4875], ["C", 0.3333, 0.0, 0.4875], ["C", 0.1667, 0.1667, 0.4875], ["C", 0.3333, 0.5, 0.4875], ["C", 0.5, 0.8333, 0.4875], ["C", 0.5, 0.3333, 0.4875], ["C", 0.6667, 0.6667, 0.4875], ["C", 0.8333, 0.0, 0.4875], ["C", 0.6667, 0.1667, 0.4875], ["C", 0.8333, 0.5, 0.4875], ["C", 0.0, 0.8333, 0.4875], ["C", 0.0, 0.3333, 0.4875], ["Si", 0.1667, 0.6667, 0.4452], ["Si", 0.3333, 0.0, 0.4452], ["Si", 0.1667, 0.1667, 0.4452], ["Si", 0.3333, 0.5, 0.4452], ["Si", 0.5, 0.8333, 0.4452], ["Si", 0.5, 0.3333, 0.4452], ["Si", 0.6667, 0.6667, 0.4452], ["Si", 0.8333, 0.0, 0.4452], ["Si", 0.6667, 0.1667, 0.4452], ["Si", 0.8333, 0.5, 0.4452], ["Si", 0.0, 0.8333, 0.4452], ["Si", 0.0, 0.3333, 0.4452], ["C", 1.0, 0.5, 0.4312], ["C", 0.1667, 0.8333, 0.4312], ["C", 0.0, 0.0, 0.4312], ["C", 0.1667, 0.3333, 0.4312], ["C", 0.3333, 0.6667, 0.4312], ["C", 0.3333, 0.1667, 0.4312], ["C", 0.5, 0.5, 0.4312], ["C", 0.6667, 0.8333, 0.4312], ["C", 0.5, 1.0, 0.4312], ["C", 0.6667, 0.3333, 0.4312], ["C", 0.8333, 0.6667, 0.4312], ["C", 0.8333, 0.1667, 0.4312], ["Si", 1.0, 0.5, 0.3887], ["Si", 0.1667, 0.8333, 0.3887], ["Si", 0.0, 0.0, 0.3887], ["Si", 0.1667, 0.3333, 0.3887], ["Si", 0.3333, 0.6667, 0.3887], ["Si", 0.3333, 0.1667, 0.3887], ["Si", 0.5, 0.5, 0.3887], ["Si", 0.6667, 0.8333, 0.3887], ["Si", 0.5, 1.0, 0.3887], ["Si", 0.6667, 0.3333, 0.3887], ["Si", 0.8333, 0.6667, 0.3887], ["Si", 0.8333, 0.1667, 0.3887], ["C", 0.1667, 0.6667, 0.3746], ["C", 0.3333, 0.0, 0.3746], ["C", 0.1667, 0.1667, 0.3746], ["C", 0.3333, 0.5, 0.3746], ["C", 0.5, 0.8333, 0.3746], ["C", 0.5, 0.3333, 0.3746], ["C", 0.6667, 0.6667, 0.3746], ["C", 0.8333, 0.0, 0.3746], ["C", 0.6667, 0.1667, 0.3746], ["C", 0.8333, 0.5, 0.3746], ["C", 0.0, 0.8333, 0.3746], ["C", 0.0, 0.3333, 0.3746], ["H", 0.1667, 0.6667, 0.3506], ["H", 0.3333, 0.0, 0.3506], ["H", 0.1667, 0.1667, 0.3506], ["H", 0.3333, 0.5, 0.3506], ["H", 0.5, 0.8333, 0.3506], ["H", 0.5, 0.3333, 0.3506], ["H", 0.6667, 0.6667, 0.3506], ["H", 0.8333, 0.0, 0.3506], ["H", 0.6667, 0.1667, 0.3506], ["H", 0.8333, 0.5, 0.3506], ["H", 0.0, 0.8333, 0.3506], ["H", 0.0, 0.3333, 0.3506], ["Si", 0.0058, 0.4992, 0.9994], ["Si", 0.1659, 0.833, 0.0004], ["Si", 0.995, 0.9953, 0.9996], ["Si", 0.1684, 0.3307, 0.9998], ["Si", 0.3339, 0.668, 0.0003], ["Si", 0.3248, 0.1602, 0.9977], ["Si", 0.5, 0.4982, 1.0], ["Si", 0.6625, 0.8313, 0.0001], ["Si", 0.4977, 0.9998, 0.0005], ["Si", 0.6684, 0.3309, 0.9994], ["Si", 0.8299, 0.6652, 0.9991], ["Si", 0.8321, 0.1646, 0.0006], ["C", 0.1669, 0.6658, 0.0135], ["C", 0.3317, 0.0006, 0.0141], ["C", 0.1635, 0.1631, 0.0138], ["C", 0.3349, 0.5007, 0.0135], ["C", 0.4975, 0.8325, 0.0149], ["C", 0.4981, 0.3288, 0.0119], ["C", 0.6649, 0.6644, 0.0138], ["C", 0.8308, 0.9974, 0.0137], ["C", 0.6655, 0.1665, 0.0143], ["C", 0.8356, 0.4992, 0.0124], ["C", 0.9963, 0.8291, 0.0141], ["C", 0.0022, 0.3326, 0.0139], ["Si", 0.1666, 0.6663, 0.0564], ["Si", 0.333, 0.0008, 0.0563], ["Si", 0.1659, 0.1656, 0.0561], ["Si", 0.3341, 0.5006, 0.0563], ["Si", 0.4993, 0.8329, 0.0567], ["Si", 0.4992, 0.3315, 0.0557], ["Si", 0.6663, 0.6664, 0.0563], ["Si", 0.833, 0.9995, 0.0562], ["Si", 0.6661, 0.1668, 0.0565], ["Si", 0.8342, 0.4999, 0.0559], ["Si", 0.9988, 0.8323, 0.0563], ["Si", 0.0006, 0.3332, 0.0563], ["C", 0.1667, 0.5, 0.0705], ["C", 0.3333, 0.8333, 0.0705], ["C", 0.1667, 1.0, 0.0705], ["C", 0.3333, 0.3333, 0.0705], ["C", 0.5, 0.6667, 0.0705], ["C", 0.5, 0.1667, 0.0705], ["C", 0.6667, 0.5, 0.0705], ["C", 0.8333, 0.8333, 0.0705], ["C", 0.6667, 1.0, 0.0705], ["C", 0.8333, 0.3333, 0.0705], ["C", 0.0, 0.6667, 0.0705], ["C", 0.0, 0.1667, 0.0705], ["Si", 0.1667, 0.5, 0.1129], ["Si", 0.3333, 0.8333, 0.1129], ["Si", 0.1667, 1.0, 0.1129], ["Si", 0.3333, 0.3333, 0.1129], ["Si", 0.5, 0.6667, 0.1129], ["Si", 0.5, 0.1667, 0.1129], ["Si", 0.6667, 0.5, 0.1129], ["Si", 0.8333, 0.8333, 0.1129], ["Si", 0.6667, 1.0, 0.1129], ["Si", 0.8333, 0.3333, 0.1129], ["Si", 0.0, 0.6667, 0.1129], ["Si", 0.0, 0.1667, 0.1129], ["C", 0.1667, 0.6667, 0.1271], ["C", 0.3333, 0.0, 0.1271], ["C", 0.1667, 0.1667, 0.1271], ["C", 0.3333, 0.5, 0.1271], ["C", 0.5, 0.8333, 0.1271], ["C", 0.5, 0.3333, 0.1271], ["C", 0.6667, 0.6667, 0.1271], ["C", 0.8333, 0.0, 0.1271], ["C", 0.6667, 0.1667, 0.1271], ["C", 0.8333, 0.5, 0.1271], ["C", 0.0, 0.8333, 0.1271], ["C", 0.0, 0.3333, 0.1271], ["Si", 0.1667, 0.6667, 0.1694], ["Si", 0.3333, 0.0, 0.1694], ["Si", 0.1667, 0.1667, 0.1694], ["Si", 0.3333, 0.5, 0.1694], ["Si", 0.5, 0.8333, 0.1694], ["Si", 0.5, 0.3333, 0.1694], ["Si", 0.6667, 0.6667, 0.1694], ["Si", 0.8333, 0.0, 0.1694], ["Si", 0.6667, 0.1667, 0.1694], ["Si", 0.8333, 0.5, 0.1694], ["Si", 0.0, 0.8333, 0.1694], ["Si", 0.0, 0.3333, 0.1694], ["C", 1.0, 0.5, 0.1834], ["C", 0.1667, 0.8333, 0.1834], ["C", 0.0, 0.0, 0.1834], ["C", 0.1667, 0.3333, 0.1834], ["C", 0.3333, 0.6667, 0.1834], ["C", 0.3333, 0.1667, 0.1834], ["C", 0.5, 0.5, 0.1834], ["C", 0.6667, 0.8333, 0.1834], ["C", 0.5, 1.0, 0.1834], ["C", 0.6667, 0.3333, 0.1834], ["C", 0.8333, 0.6667, 0.1834], ["C", 0.8333, 0.1667, 0.1834], ["Si", 1.0, 0.5, 0.2259], ["Si", 0.1667, 0.8333, 0.2259], ["Si", 0.0, 0.0, 0.2259], ["Si", 0.1667, 0.3333, 0.2259], ["Si", 0.3333, 0.6667, 0.2259], ["Si", 0.3333, 0.1667, 0.2259], ["Si", 0.5, 0.5, 0.2259], ["Si", 0.6667, 0.8333, 0.2259], ["Si", 0.5, 1.0, 0.2259], ["Si", 0.6667, 0.3333, 0.2259], ["Si", 0.8333, 0.6667, 0.2259], ["Si", 0.8333, 0.1667, 0.2259], ["C", 0.1667, 0.6667, 0.24], ["C", 0.3333, 0.0, 0.24], ["C", 0.1667, 0.1667, 0.24], ["C", 0.3333, 0.5, 0.24], ["C", 0.5, 0.8333, 0.24], ["C", 0.5, 0.3333, 0.24], ["C", 0.6667, 0.6667, 0.24], ["C", 0.8333, 0.0, 0.24], ["C", 0.6667, 0.1667, 0.24], ["C", 0.8333, 0.5, 0.24], ["C", 0.0, 0.8333, 0.24], ["C", 0.0, 0.3333, 0.24], ["H", 0.1667, 0.6667, 0.264], ["H", 0.3333, 0.0, 0.264], ["H", 0.1667, 0.1667, 0.264], ["H", 0.3333, 0.5, 0.264], ["H", 0.5, 0.8333, 0.264], ["H", 0.5, 0.3333, 0.264], ["H", 0.6667, 0.6667, 0.264], ["H", 0.8333, 0.0, 0.264], ["H", 0.6667, 0.1667, 0.264], ["H", 0.8333, 0.5, 0.264], ["H", 0.0, 0.8333, 0.264], ["H", 0.0, 0.3333, 0.264], ["Al", 0.1833, 0.0608, 0.7813], ["Al", 0.3114, 0.8624, 0.7797], ["O", 0.9643, 0.6675, 0.8628], ["O", 0.2326, 0.9528, 0.7579], ["O", 0.4902, 0.4913, 0.6532], ["O", 0.9955, 0.9792, 0.9632], ["O", 0.4998, 0.48, 0.9621], ["O", 0.4905, 0.0108, 0.6528], ["O", 0.1919, 0.3427, 0.9638], ["O", 0.9798, 0.2834, 0.7495], ["O", 0.297, 0.1482, 0.9599], ["Al", 0.6371, 0.4613, 0.9393], ["O", 0.339, 0.3705, 0.8559], ["Al", 0.2603, 0.6094, 0.7275], ["O", 0.8462, 0.8737, 0.6943], ["O", 0.6403, 0.8241, 0.9643], ["Al", 0.323, 0.0537, 0.8383], ["O", 0.8494, 0.1686, 0.6535], ["O", 0.3394, 0.7043, 0.6506], ["O", 0.7626, 0.0154, 0.8734], ["O", 0.5498, 0.6123, 0.7107], ["O", 0.6392, 0.2863, 0.8054], ["Al", 0.7904, 0.4539, 0.7954], ["O", 0.0778, 0.7703, 0.7058], ["O", 0.7873, 0.5386, 0.9126], ["Al", 0.9992, 0.852, 0.6762], ["O", 0.344, 0.7694, 0.7026], ["Al", 0.5055, 0.8495, 0.9483], ["Al", 0.8585, 0.348, 0.7409], ["O", 0.6543, 0.0707, 0.823], ["Ta", 0.1326, 0.2624, 0.7359], ["Al", 0.4738, 0.1651, 0.6739], ["Al", 0.642, 0.2144, 0.8412], ["O", 0.786, 0.4639, 0.7569], ["O", 0.8653, 0.7041, 0.6521], ["Al", 0.0279, 0.3588, 0.8258], ["O", 0.6424, 0.9791, 0.7009], ["O", 0.3947, 0.0099, 0.8075], ["Al", 0.5639, 0.0367, 0.7288], ["Al", 0.3327, 0.3742, 0.9387], ["O", 0.1965, 0.4283, 0.807], ["O", 0.496, 0.9917, 0.9644], ["O", 0.7068, 0.798, 0.8423], ["O", 0.0987, 0.4075, 0.8633], ["O", 0.2583, 0.1557, 0.8184], ["O", 0.279, 0.3178, 0.7006], ["Al", 0.9139, 0.6305, 0.7361], ["O", 0.0298, 0.9037, 0.8018], ["O", 0.8445, 0.3499, 0.7004], ["O", 0.6607, 0.3161, 0.6518], ["O", 0.1702, 0.6734, 0.9067], ["Al", 0.6714, 0.6249, 0.8289], ["O", 0.2896, 0.2614, 0.7694], ["Al", 0.7733, 0.9959, 0.8266], ["O", 0.1544, 0.8159, 0.6524], ["Al", 0.002, 0.3491, 0.6767], ["Al", 0.7309, 0.4161, 0.6866], ["O", 0.4231, 0.0508, 0.7076], ["O", 0.0634, 0.166, 0.8989], ["O", 0.8914, 0.3048, 0.9107], ["Al", 0.2848, 0.4868, 0.8754], ["O", 0.2574, 0.4579, 0.7447], ["O", 0.8248, 0.6198, 0.8131], ["O", 0.9377, 0.1747, 0.8349], ["Al", 0.902, 0.9025, 0.7739], ["O", 0.1455, 0.7299, 0.8038], ["O", 0.0011, 0.1855, 0.6971], ["O", 0.4763, 0.1908, 0.8594], ["O", 0.0171, 0.49, 0.9607], ["O", 0.1666, 0.8421, 0.9644], ["O", 0.144, 0.5129, 0.696], ["O", 0.5172, 0.5133, 0.8067], ["O", 0.6915, 0.3466, 0.9604], ["O", 0.797, 0.5847, 0.7043], ["O", 0.2842, 0.6934, 0.7643], ["O", 0.6535, 0.8683, 0.6528], ["Al", 0.1147, 0.777, 0.887], ["O", 0.0156, 0.502, 0.6512], ["Al", 0.2296, 0.9485, 0.7178], ["Ta", 0.329, 0.3616, 0.807], ["O", 0.8296, 0.1788, 0.9648], ["Al", 0.8087, 0.0141, 0.681], ["Al", 0.8076, 0.5064, 0.8736], ["O", 0.6448, 0.502, 0.8601], ["Al", 0.4786, 0.3531, 0.8733], ["O", 0.5253, 0.8627, 0.9102], ["Al", 0.7347, 0.7101, 0.7138], ["Al", 0.1759, 0.674, 0.6748], ["Al", 0.0249, 0.7637, 0.8254], ["Al", 0.4624, 0.4464, 0.6918], ["O", 0.0265, 0.0102, 0.651], ["O", 0.7907, 0.3449, 0.8602], ["O", 0.7807, 0.937, 0.791], ["Al", 0.1411, 0.9739, 0.9468], ["O", 0.8035, 0.6497, 0.9619], ["O", 0.143, 0.3132, 0.651], ["O", 0.1511, 0.0384, 0.7003], ["O", 0.9566, 0.4431, 0.8029], ["O", 0.1893, 0.8997, 0.8562], ["O", 0.4887, 0.952, 0.763], ["Ta", 0.6249, 0.8078, 0.8837], ["Al", 0.4917, 0.8543, 0.6743], ["Al", 0.1137, 0.579, 0.781], ["O", 0.0448, 0.8542, 0.9147], ["O", 0.0467, 0.0685, 0.7587], ["Al", 0.1628, 0.1754, 0.6742], ["O", 0.0319, 0.5574, 0.7454], ["O", 0.4481, 0.6503, 0.8694], ["Al", 0.5867, 0.1049, 0.7873], ["O", 0.7279, 0.7533, 0.9083], ["O", 0.3307, 0.1696, 0.6521], ["O", 0.5436, 0.3319, 0.6964], ["O", 0.4734, 0.3688, 0.9133], ["O", 0.6905, 0.1853, 0.7518], ["Al", 0.8512, 0.3287, 0.9463], ["Ta", 0.9413, 0.2078, 0.8818], ["Al", 0.8624, 0.7304, 0.9259], ["O", 0.2732, 0.4775, 0.9155], ["O", 0.3354, 0.6806, 0.9619], ["O", 0.8486, 0.7537, 0.7485], ["Al", 0.1898, 0.5734, 0.9348]]}, "definitions": "The barrier for holes is the channel's valence edge less the insulator's, and that for electrons is the insulator's conduction edge less the channel's. By our own rule, the glass's valence edge passes over one filled level for every 20 anions, which in oxides usually puts it 0.2 to 0.7 eV under the highest, and with nitrogen can put it further. Its conduction edge passes over up to as many empty levels that are spread over fewer than ten atoms.", "run_times": ["r²SCAN and HSE06 on the channel's crystal (8 atoms): 8 s on 16 vCPUs (Intel Xeon).", "melt, quench and vibrations of the glass with PET-MAD, 6 runs (120 atoms): 1,662 to 2,682 s each on 4 vCPUs (AMD EPYC).", "r²SCAN relaxation of the glass in the DFT code, 6 runs (120 atoms): 97 to 299 s each on 16 vCPUs (AMD EPYC, Intel Xeon).", "levels of the glass in the DFT code, once with HSE06 and twice with dielectric-dependent PBE0, 6 runs (120 atoms): 149 to 371 s each on 16 vCPUs (AMD EPYC, Intel Xeon).", "melt and quench of the insulator on the channel with PET-MAD, 10 runs (289 atoms): 625 to 1,471 s each on 16 vCPUs (AMD EPYC, Intel Xeon).", "r²SCAN relaxation of the stack in the DFT code, 10 runs (385 atoms): 147 to 243 s each on 16 vCPUs (AMD EPYC)."]}